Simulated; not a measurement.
{"formula": "HfAs2O7", "space_group": "P2_1/c", "property": "point defect", "of": {"defect": "Si on As's site", "site": ["As", "4e", 0.2828, 0.6865, 0.5653]}, "method": {"name": "r²SCAN supercell at one k-point, searched from several starting structures in PBEsol, corrected for its size, and set against HSE06's band edges", "program": "VASP 6.6.1, with our DFT code for the band edges and the permittivity, and pydefect 0.10.1 for the correction", "known_error": "Twenty-four acceptors' levels were 0.26 eV from measured ones on average, and mostly too deep, and localised holes were up to 0.8 eV too deep; formation energies were 0.5 eV off for Schottky and Frenkel pairs, nearly all in halides, and a like calculation of neutral oxygen vacancies was 0.8 eV off."}, "notes": ["Charges from +1 to −1 were calculated, in a supercell of 80 atoms whose images lie 10.2 Å apart. There, at one mean-value k-point, away from Γ, VASP relaxed twelve defect structures with PBEsol, and then, with r²SCAN, the best at each charge that the defect held. A relaxation stops, often at its first step in the second functional, once it is predicted to gain under 4 meV more in the first or 8 meV in the second, and that gain is counted. One that runs out of steps may have up to 50 meV left. The size correction (after Kumagai and Oba) uses a static permittivity of 8.0 to 8.5 by axis. Of two sites it is on the one that is lowest at a charge of −1, by 0.01 eV in PBEsol. Its other charges were started only there, and on another site its levels may differ.", "The remaining notes are on the crystal's structure and ground state.", "The gap in r²SCAN is typically 20 to 30% too narrow, by our tests."], "caution": "Some of these results are doubtful; see the notes after them.", "structure": {"cell": {"a": 5.423, "b": 13.27, "c": 10.186, "beta": 121.48}, "sites": [["Hf", "4e", 0.1314, 0.1531, 0.345], ["As", "4e", 0.2828, 0.6865, 0.5653], ["As", "4e", 0.3901, 0.0204, 0.69], ["O", "4e", 0.0191, 0.6768, 0.3828], ["O", "4e", 0.1395, 0.5282, 0.2186], ["O", "4e", 0.1822, 0.7457, 0.1666], ["O", "4e", 0.2676, 0.1197, 0.5729], ["O", "4e", 0.3294, 0.5623, 0.6314], ["O", "4e", 0.4036, 0.2233, 0.9112], ["O", "4e", 0.4621, 0.0665, 0.3649]], "relaxed_in": "r²SCAN", "starting_structure": "a guess, made by putting other elements into another crystal's structure, and relaxing or resizing it with learned potentials"}, "values": {"host_band_gap_eV": 6.24, "stable_charges": [0, -1], "further_charges_may_be_stable": true, "transition_levels": [{"charges": "0/-1", "above_valence_band_eV": 2.01, "below_conduction_band_eV": 4.24, "kind": "hole localised at the defect"}], "formation_energy_with_fermi_level_at_valence_band_top_eV": {"+1": 2.23, "0": 1.82, "-1": 3.82}, "formation_energy_with_fermi_level_in_mid_gap_eV": 0.7, "growth_for_these_energies": {"favours_the_defect": "most", "chemical_potentials_from_elements_at_0_K_eV": {"Si": -6.86, "As": -1.81}, "in_equilibrium_with": ["O₂ gas at 1000 K and 1 bar", "solid SiO₂ from the Materials Project", "solid HfSiO₄ from the Materials Project"]}, "unpaired_electrons": {"0": 1, "-1": 0}, "capture_of_a_carrier": {"charge_before": 0, "captures": "electron", "zero_phonon_line_eV": 4.24, "relaxation_energy_eV": 1.6, "mean_phonon_energy_meV": 66, "huang_rhys_factor": 24.4, "classical_barrier_to_nonradiative_capture_eV": 1.08, "emission_peak_if_radiative_eV": 2.63, "emission_width_at_300_K_eV": 0.83}}, "ground_state": {"method": "r²SCAN", "program": "our DFT code", "energy_above_hull_meV_per_atom": 0, "magnetic_order": "none"}, "notes_on_the_results": {"notes": ["Aligned by the mean electrostatic potential, HSE06's valence-band top lies 0.82 eV below r²SCAN's, and its conduction-band bottom 0.47 eV above r²SCAN's, whose gap is 4.95 eV with the supercell's settings. These values leave out spin–orbit coupling, which hardly changes the ground state's gap. Unless it is said below, a deep level stays put while those edges move, so its depth changes by that edge's shift.", "At the level (0/−1) the hole is localised on a single O (one with 1 Hf and 1 Si neighbours). Its energy is taken from the orbital that it empties, in the distorted cell with that orbital filled, since r²SCAN would spread it out, and moves with the valence-band top from r²SCAN to HSE06. It isn't known whether the defect can turn positive, since no starting structure put a second hole into the first one's distortion.", "At a charge of −1, it has 4 O at 1.60 to 1.67 Å, where As had 4 O at 1.66 to 1.75 Å. At a charge of 0 the defect has the localised hole. 76% of its orbital is on one O, with 11% on another O nearby. The first O's bond to Si, of 1.60 Å, lengthens by 0.06 Å, and its bond to Hf, of 1.96 Å, lengthens by 0.24 Å. The angle between those two bonds opens from 149° to 162°.", "At a charge of +1 it or the atoms near it can rearrange, but the best such structure that was found misses being stable by 0.42 eV where it comes nearest: it has 4 O at 1.55 to 1.68 Å, where As had 4 O at 1.66 to 1.75 Å, and lies 0.5 Å off the site, and one O atom has moved 0.9 Å off its site.", "At a charge of 0 the defect can capture an electron from the conduction-band bottom, which frees 4.24 eV. The atoms then move, by 4.3 amu^½ Å in mass-weighted distance, and give 1.60 eV to phonons, so the emission peaks at 2.63 eV. Of that relaxation, 0.39 eV is the correction for the cell's size, mostly for the ions' polarisation beyond it. The motion and its forces are only those within the cell. By the forces that set off that motion, the phonons' mean energy is 66 meV, and so the Huang–Rhys factor is 24. That makes the band 0.76 eV wide at half its height in the cold, and 0.83 eV at 300 K. The two states' parabolas cross 1.1 eV up, which is the classical barrier to capture without light. Any error in HSE06's gap passes into these energies. Stiff modes rule the phonons' mean energy, so the Huang–Rhys factor is a lower bound. The electron is taken from its band's edge, though by this method it first traps itself in this crystal, by 1.25 eV, which would lower the zero-phonon line by as much. In our tests in GaN, this method's emission peaks were 0.15 to 0.9 eV too low.", "By this method a hole also traps itself in the perfect crystal, by 0.97 eV, so no more than the rest of its depth binds it to the defect.", "O₂ is taken as no richer than at 1000 K and 1 bar, and all else is at 0 K. With the Fermi level less than 2.42 eV below the conduction-band bottom its energy is below zero, so it would form until it had pushed the Fermi level back.", "Only the nearest neighbours are listed, so longer bonds may be left out. HSE06 often makes so wide a gap too narrow, by a few tenths of an eV or, in the widest, by over 2 eV, so levels may lie further from one edge or both than is given, and one just inside the true gap may be missed. The edges' error also passes into the formation energies of charged states, and of those with a shallow or localised carrier."]}, "run_times": {"this_property": ["Our DFT code, r²SCAN single point (40 atoms, 24 k-points): 13 s on 16 vCPUs (AMD EPYC).", "Our DFT code, HSE06 single point (40 atoms, 12 k-points): 2.5 min on 32 vCPUs (AMD EPYC).", "Our DFT code, r²SCAN single point with band energies (40 atoms, 40 k-points, bands at 4 k-points): 18 s on 16 vCPUs (AMD EPYC).", "Our DFT code, r²SCAN DFPT Γ-point phonons, permittivity and Born charges with their ground state (40 atoms, 24 k-points, further k-points of its own for the field's response): 3.9 min on 16 vCPUs (AMD EPYC).", "pydefect, finite-size charge corrections, 20 runs: 2 to 3 s each on 4 vCPUs, summing to 49 s.", "Its runs, timed or not, include those on the perfect crystal, and any on an element, but not those behind its hull of competing phases."]}}